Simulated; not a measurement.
{"formula": "K3NaP2O6F2", "space_group": "P-3m1", "property": "band gap", "method": {"name": "HSE06, without phonons or spin–orbit coupling, but for the values that name the coupling", "program": "dft"}, "values": {"band_gap_eV": 6.51, "gap_type": "direct", "valence_top_at": "Γ", "conduction_bottom_at": "Γ", "least_direct_gap_eV": 6.51, "band_gap_with_spin_orbit_eV": 6.51}, "structure": {"cell": {"a": 5.73, "c": 7.349}, "sites": [["K", "1a", 0, 0, 0], ["K", "2d", "1/3", "2/3", 0.3317], ["Na", "1b", 0, 0, 0.5], ["P", "2d", "1/3", "2/3", 0.7554], ["O", "6i", 0.1857, 0.8143, 0.7063], ["F", "2d", "1/3", "2/3", 0.9772]], "relaxed_in": "r²SCAN", "starting_structure": "a measured one from the Crystallography Open Database"}, "ground_state": {"method": "r²SCAN", "program": "dft", "energy_above_hull_meV_per_atom": 0, "band_gap_eV": 5.44, "magnetic_order": "none"}, "notes_on_the_results": {"notes": ["Spin–orbit coupling doesn't change the gap in r²SCAN on this structure, and so is taken not to change HSE06's."], "on_the_method": {"known_error": "In our tests on 19 crystals other than halides to which it gave over 6 eV, HSE06 missed the measured gap, mostly an edge of absorption, by 0.65 eV on average, and was usually too narrow."}}, "run_times": {"this_property": ["HSE06 single point with band energies (14 atoms, 36 k-points, bands at 1 k-point): 25 s on 16 vCPUs (AMD EPYC).", "r²SCAN+SOC single point with band energies (14 atoms, 48 k-points, with a search for the band edges): 50 s on 16 vCPUs (Intel Xeon).", "Together these used 20 vCPU-minutes.", "Of these, the runs added for a study of the band edges with spin–orbit coupling used 13 vCPU-minutes."]}}